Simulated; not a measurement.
{"formula": "Ta3Ge", "space_group": "I-4", "property": "shifts of the vibrations at Γ with pressure", "method": {"name": "harmonic modes at Γ, from force constants by perturbation theory in r²SCAN, in cells with 2% less and more volume, with the shape and atoms relaxed", "program": "The DFT code, with our own scripts for the modes and their slopes", "known_error": "In our only test on a metal, Sb, the slope was nearly twice the measured one, while in 14 insulators without moments, half of 62 measured slopes, all under 10 cm⁻¹ per GPa, were met within 0.4."}, "notes": ["A Grüneisen parameter is −d ln ν/d ln V, and a slope is that times the frequency over the bulk modulus, both at zero pressure and 0 K.", "Under 50 cm⁻¹ neither a Grüneisen parameter nor a slope counts as a value, since a small error in the forces can change them much.", "In our tests, two codes' Grüneisen parameters differed by up to 0.15 for lines above 170 cm⁻¹, and mostly by up to 0.4 for those from 90 to 150, and none under 90 was compared. For a line near 90 cm⁻¹ that pressure softens fast, they were −5.9 and −4.4.", "In our tests on 20 non-magnetic metals in r²SCAN, 1.5 times the k-points along each axis changed the highest line's Grüneisen parameter by 3% or less in 18, and by 10 and 14% in the other two.", "The k-points can move a metal's low modes far: in our tests a denser mesh raised one by half in one metal, and made a large imaginary one real in another.", "The values leave out spin–orbit coupling.", "The remaining notes are on the crystal's structure and ground state.", "A real form can lie above another if it is made at high pressure or temperature. DFT can also misrank two forms, as r²SCAN puts rutile above anatase, and hcp Co above bcc."], "caution": "Some of these results are doubtful; see the notes after them.", "structure": {"cell": {"a": 10.354, "c": 5.157}, "sites": [["Ta", "8g", 0.0152, 0.1441, 0.2404], ["Ta", "8g", 0.084, 0.5986, 0.0205], ["Ta", "8g", 0.1893, 0.7151, 0.4903], ["Ge", "8g", 0.0271, 0.2093, 0.7366]], "relaxed_in": "r²SCAN", "starting_structure": "a calculated one from the Materials Project"}, "values": {"highest_mode_slope_cm-1_per_GPa": 2.0, "highest_mode_gruneisen_parameter": 1.54, "least_gruneisen_parameter_of_modes_from_50_cm-1": 0.6, "modes": [{"frequency_cm-1": 44, "symmetry": "A", "allowed_in": "Raman", "gruneisen_parameter": null, "slope_cm-1_per_GPa": null, "kinetic_energy_and_motion": "Ta 88%"}, {"frequency_cm-1": 62, "symmetry": "A", "allowed_in": "Raman", "gruneisen_parameter": 0.6, "slope_cm-1_per_GPa": 0.2, "kinetic_energy_and_motion": "Ta 74%, Ge 26%"}, {"frequency_cm-1": 65, "symmetry": "E", "allowed_in": "Raman and infrared", "gruneisen_parameter": 1.6, "slope_cm-1_per_GPa": 0.5, "kinetic_energy_and_motion": "Ta 85%"}, {"frequency_cm-1": 77, "symmetry": "B", "allowed_in": "Raman and infrared", "gruneisen_parameter": 0.8, "slope_cm-1_per_GPa": 0.3, "kinetic_energy_and_motion": "Ta 79%, Ge 21%"}, {"frequency_cm-1": 79, "symmetry": "E", "allowed_in": "Raman and infrared", "gruneisen_parameter": 1.6, "slope_cm-1_per_GPa": 0.6, "kinetic_energy_and_motion": "Ta 91%"}, {"frequency_cm-1": 95, "symmetry": "B", "allowed_in": "Raman and infrared", "gruneisen_parameter": 1.5, "slope_cm-1_per_GPa": 0.7, "kinetic_energy_and_motion": "Ta 85%"}, {"frequency_cm-1": 106, "symmetry": "A", "allowed_in": "Raman", "gruneisen_parameter": 1.3, "slope_cm-1_per_GPa": 0.7, "kinetic_energy_and_motion": "Ta 100%"}, {"frequency_cm-1": 107, "symmetry": "E", "allowed_in": "Raman and infrared", "gruneisen_parameter": 1.6, "slope_cm-1_per_GPa": 0.8, "kinetic_energy_and_motion": "Ta 87%"}, {"frequency_cm-1": 116, "symmetry": "B", "allowed_in": "Raman and infrared", "gruneisen_parameter": 1.6, "slope_cm-1_per_GPa": 0.9, "kinetic_energy_and_motion": "Ta 95%"}, {"frequency_cm-1": 116, "symmetry": "E", "allowed_in": "Raman and infrared", "gruneisen_parameter": 1.9, "slope_cm-1_per_GPa": 1.0, "kinetic_energy_and_motion": "Ta 97%"}, {"frequency_cm-1": 120, "symmetry": "A", "allowed_in": "Raman", "gruneisen_parameter": 1.8, "slope_cm-1_per_GPa": 1.0, "kinetic_energy_and_motion": "Ta 88%"}, {"frequency_cm-1": 121, "symmetry": "E", "allowed_in": "Raman and infrared", "gruneisen_parameter": 1.4, "slope_cm-1_per_GPa": 0.8, "kinetic_energy_and_motion": "Ta 98%"}, {"frequency_cm-1": 123, "symmetry": "B", "allowed_in": "Raman and infrared", "gruneisen_parameter": 1.9, "slope_cm-1_per_GPa": 1.1, "kinetic_energy_and_motion": "Ta 99%"}, {"frequency_cm-1": 126, "symmetry": "A", "allowed_in": "Raman", "gruneisen_parameter": 1.6, "slope_cm-1_per_GPa": 0.9, "kinetic_energy_and_motion": "Ta 100%"}, {"frequency_cm-1": 140, "symmetry": "B", "allowed_in": "Raman and infrared", "gruneisen_parameter": 1.8, "slope_cm-1_per_GPa": 1.2, "kinetic_energy_and_motion": "Ta 99%"}, {"frequency_cm-1": 141, "symmetry": "A", "allowed_in": "Raman", "gruneisen_parameter": 2.0, "slope_cm-1_per_GPa": 1.3, "kinetic_energy_and_motion": "Ta 99%"}, {"frequency_cm-1": 146, "symmetry": "E", "allowed_in": "Raman and infrared", "gruneisen_parameter": 1.8, "slope_cm-1_per_GPa": 1.2, "kinetic_energy_and_motion": "Ta 99%"}, {"frequency_cm-1": 147, "symmetry": "A", "allowed_in": "Raman", "gruneisen_parameter": 1.6, "slope_cm-1_per_GPa": 1.1, "kinetic_energy_and_motion": "Ta 95%"}, {"frequency_cm-1": 148, "symmetry": "B", "allowed_in": "Raman and infrared", "gruneisen_parameter": 1.8, "slope_cm-1_per_GPa": 1.3, "kinetic_energy_and_motion": "Ta 99%"}, {"frequency_cm-1": 149, "symmetry": "E", "allowed_in": "Raman and infrared", "gruneisen_parameter": 1.9, "slope_cm-1_per_GPa": 1.4, "kinetic_energy_and_motion": "Ta 96%"}, {"frequency_cm-1": 160, "symmetry": "A", "allowed_in": "Raman", "gruneisen_parameter": 1.6, "slope_cm-1_per_GPa": 1.2, "kinetic_energy_and_motion": "Ta 99%"}, {"frequency_cm-1": 163, "symmetry": "B", "allowed_in": "Raman and infrared", "gruneisen_parameter": 1.9, "slope_cm-1_per_GPa": 1.4, "kinetic_energy_and_motion": "Ta 98%"}, {"frequency_cm-1": 165, "symmetry": "E", "allowed_in": "Raman and infrared", "gruneisen_parameter": 2.1, "slope_cm-1_per_GPa": 1.6, "kinetic_energy_and_motion": "Ta 98%"}, {"frequency_cm-1": 167, "symmetry": "B", "allowed_in": "Raman and infrared", "gruneisen_parameter": 1.4, "slope_cm-1_per_GPa": 1.1, "kinetic_energy_and_motion": "Ta 97%"}, {"frequency_cm-1": 178, "symmetry": "A", "allowed_in": "Raman", "gruneisen_parameter": 1.64, "slope_cm-1_per_GPa": 1.4, "kinetic_energy_and_motion": "Ta 99%"}, {"frequency_cm-1": 221, "symmetry": "E", "allowed_in": "Raman and infrared", "gruneisen_parameter": 1.76, "slope_cm-1_per_GPa": 1.8, "kinetic_energy_and_motion": "Ge 72%, Ta 28%; stretches Ta–Ge"}, {"frequency_cm-1": 223, "symmetry": "B", "allowed_in": "Raman and infrared", "gruneisen_parameter": 1.76, "slope_cm-1_per_GPa": 1.9, "kinetic_energy_and_motion": "Ge 71%, Ta 29%; stretches Ta–Ge"}, {"frequency_cm-1": 226, "symmetry": "A", "allowed_in": "Raman", "gruneisen_parameter": 1.76, "slope_cm-1_per_GPa": 1.9, "kinetic_energy_and_motion": "Ge 74%, Ta 26%; stretches Ta–Ge"}, {"frequency_cm-1": 263, "symmetry": "A", "allowed_in": "Raman", "gruneisen_parameter": 1.7, "slope_cm-1_per_GPa": 2.1, "kinetic_energy_and_motion": "Ge 85%; stretches Ta–Ge"}, {"frequency_cm-1": 265, "symmetry": "B", "allowed_in": "Raman and infrared", "gruneisen_parameter": 1.55, "slope_cm-1_per_GPa": 1.9, "kinetic_energy_and_motion": "Ge 85%, Ta 15%; stretches Ta–Ge"}, {"frequency_cm-1": 268, "symmetry": "E", "allowed_in": "Raman and infrared", "gruneisen_parameter": 1.63, "slope_cm-1_per_GPa": 2.1, "kinetic_energy_and_motion": "Ge 85%, Ta 15%; stretches Ta–Ge"}, {"frequency_cm-1": 273, "symmetry": "B", "allowed_in": "Raman and infrared", "gruneisen_parameter": 1.59, "slope_cm-1_per_GPa": 2.1, "kinetic_energy_and_motion": "Ge 83%, Ta 17%; stretches Ta–Ge"}, {"frequency_cm-1": 274, "symmetry": "E", "allowed_in": "Raman and infrared", "gruneisen_parameter": 1.55, "slope_cm-1_per_GPa": 2.0, "kinetic_energy_and_motion": "Ge 82%, Ta 18%; stretches Ta–Ge"}, {"frequency_cm-1": 279, "symmetry": "A", "allowed_in": "Raman", "gruneisen_parameter": 1.54, "slope_cm-1_per_GPa": 2.0, "kinetic_energy_and_motion": "Ge 82%, Ta 18%; stretches Ta–Ge"}], "bulk_modulus_GPa": 211, "percent_change_of_axes_for_1_percent_of_volume": {"a": 0.35, "c": 0.31}}, "ground_state": {"method": "r²SCAN", "program": "dft", "energy_above_hull_meV_per_atom": 19, "magnetic_order": "none"}, "notes_on_the_results": {"notes": ["If it's really a metal, free electrons largely hide the infrared lines.", "A separate calculation of its harmonic spectrum, by frozen waves, found no imaginary mode at its own wavevectors.", "The remaining notes are on the crystal's structure and ground state.", "The crystal lies 19 meV per atom above another structure of this formula, one from the Materials Project in space group P4_2/n."]}, "run_times": {"this_property": ["r²SCAN relaxation in a fixed cell, 7 runs (16 atoms, 320 k-points): from 37 s (6 steps) to 94 s (7 steps) on 16 vCPUs, summing to 8.1 min.", "r²SCAN DFPT Γ-point phonons with their ground state, 3 runs (16 atoms, 320 k-points): 77 min to 2.0 h each on 16 vCPUs (Intel Xeon), summing to 4.6 h.", "Together these used 76 vCPU-hours."]}}